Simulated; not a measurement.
{"formula": "CdBeS2", "space_group": "I-42d", "property": "lattice thermal conductivity", "of": {"temperature_K": 300}, "method": {"name": "the phonons' Boltzmann equation with three-phonon, four-phonon and isotope scattering, and wave-like tunnelling between branches, on forces from r²SCAN", "program": "The DFT code, phono3py 4.13 and FourPhonon 1.3, with our own scripts for the force constants", "known_error": "In our test of r²SCAN near 300 K on 44 crystals that are bonded in three dimensions, it lay typically 13% above single crystals' measured values and 50% above polycrystals', and one in ten was off by a factor of 2."}, "notes": ["Cd and Be are ordered here on sites with like surroundings, over which a real sample may mix them at random. The conductivity is the ordered model's. Scattering by disorder is left out, so the disordered alloy's may be several times lower, above all where it mixes unlike masses.", "The conductivity is a mean over directions, for the perfect lattice as it is at 0 K, whether or not that survives to this temperature.", "The force constants were fitted to the forces in 140 randomly displaced supercells, with Born charges found by perturbation theory with r²SCAN.", "The strongest bonds set the cubic forces' share, which says little of a loosely held atom.", "The carriers' medians are weighted by the heat that each mode carries, and that of the free path needn't be the product of the other two. These medians follow whichever modes still carry the heat, so more scattering can raise them.", "Branches are counted from the lowest at each wavevector.", "The phonons' mesh has 1,210 wavevectors, and a listed mode's share of the heat is that of all its equivalent wavevectors together. The modes nearest Γ also stand for the longer waves that the mesh misses, so their shares, and those of the lowest frequencies, depend on the mesh.", "Tunnelling between branches is in the conductivity, and is left out of the shares of the heat and of the medians.", "The grains' walls are taken to scatter every phonon. The values by axis within one grain have the bulk crystal's tunnelling.", "Wavevectors q are in the reciprocal axes of the conventional cell.", "The remaining notes are on the crystal's structure and ground state.", "The gap in r²SCAN is typically 20 to 30% too narrow, by our tests."], "structure": {"cell": {"a": 5.47, "c": 10.183}, "sites": [["Cd", "4a", 0, 0, 0], ["Be", "4b", 0, 0, 0.5], ["S", "8d", 0.3137, 0.25, 0.125]], "relaxed_in": "r²SCAN", "starting_structure": "a calculated one from the Alexandria database"}, "values": {"conductivity_W_per_m_K": 9.0, "conductivity_by_axis_W_per_m_K": {"a": 9.9, "b": 9.9, "c": 7.3}, "isotopically_pure_conductivity_W_per_m_K": 9.3, "conductivity_in_100_nm_grains_W_per_m_K": 3.5, "conductivity_by_axis_within_one_100_nm_grain_W_per_m_K": {"a": 3.7, "b": 3.7, "c": 2.9}, "frequency_below_which_heat_is_carried_in_100_nm_grains_cm-1": {"50%": 57, "90%": 220}, "percent_of_heat_by_the_lowest_three_branches_in_100_nm_grains": 65, "lattice_thermal_diffusivity_mm2_per_s": 4.9, "isochoric_heat_capacity_MJ_per_m3_K": 1.83, "heat_carriers": {"median_free_path_nm": 210, "median_speed_km_per_s": 2.7, "median_lifetime_ps": 66, "percent_of_heat_capacity_that_carries_half_the_heat": 0.29}, "frequency_below_which_heat_is_carried_cm-1": {"50%": 38, "90%": 89}, "percent_of_heat_by_frequency_cm-1": {"0 to 25": 24, "25 to 50": 45, "50 to 75": 17, "75 to 100": 7, "100 to 125": 0, "125 to 150": 0, "150 to 175": 1, "175 to 200": 1, "200 to 225": 2, "over 225": 4}, "percent_of_heat_by_branch": {"1": 33, "2": 24, "3": 29, "4": 2, "5": 4, "6": 2, "7 to 24": 7}, "modes_that_carry_the_most_heat": [{"branch": 3, "at": "q = (1/11, 0, 0)", "equivalent_wavevectors": 4, "frequency_cm-1": 30, "speed_km_per_s": 5.2, "lifetime_ps": 190, "percent_of_heat": 8.9}, {"branch": 1, "at": "q = (1/11, 0, 0)", "equivalent_wavevectors": 4, "frequency_cm-1": 17, "speed_km_per_s": 3.1, "lifetime_ps": 500, "percent_of_heat": 8.0}, {"branch": 3, "at": "q = (1/11, 0, 1/5)", "equivalent_wavevectors": 8, "frequency_cm-1": 45, "speed_km_per_s": 4.6, "lifetime_ps": 71, "percent_of_heat": 5.0}, {"branch": 2, "at": "q = (1/11, 0, 0)", "equivalent_wavevectors": 4, "frequency_cm-1": 18, "speed_km_per_s": 3.0, "lifetime_ps": 280, "percent_of_heat": 4.3}, {"branch": 3, "at": "q = (1/11, 1/11, 0)", "equivalent_wavevectors": 4, "frequency_cm-1": 43, "speed_km_per_s": 5.0, "lifetime_ps": 97, "percent_of_heat": 3.7}, {"branch": 3, "at": "q = (0, 0, 1/5)", "equivalent_wavevectors": 2, "frequency_cm-1": 30, "speed_km_per_s": 4.3, "lifetime_ps": 170, "percent_of_heat": 3.5}, {"branch": 1, "at": "q = (1/11, 0, 1/5)", "equivalent_wavevectors": 8, "frequency_cm-1": 19, "speed_km_per_s": 2.1, "lifetime_ps": 220, "percent_of_heat": 3.3}, {"branch": 1, "at": "q = (1/11, 1/11, 0)", "equivalent_wavevectors": 4, "frequency_cm-1": 20, "speed_km_per_s": 2.5, "lifetime_ps": 270, "percent_of_heat": 2.5}], "heat_capacity_weighted_anharmonic_linewidth_percent_of_frequency": 1.2, "cubic_forces_at_classical_thermal_displacements_percent_of_harmonic": 19, "four_phonon_percent_of_heat_carrying_phonons_scattering": 9, "tunnelling_percent_of_conductivity": 1}, "ground_state": {"method": "r²SCAN", "program": "dft", "energy_above_hull_meV_per_atom": 36, "magnetic_order": "none"}, "notes_on_the_results": {"notes": ["The conductivity would be 9% higher without four-phonon scattering, and unchanged in the relaxation-time approximation.", "Our own correction for the longest sound waves, which phono3py's mesh samples poorly, gives 19% of the conductivity.", "Tunnelling isn't calculated again for the mean values without four-phonon scattering, with one isotope of each element and in grains, but is held at 0.13 W/(m K).", "By the fitted force constants, the lowest optical mode at Γ is 77 cm⁻¹, moving the atoms mostly perpendicular to c, with 85% of its kinetic energy on Cd and 15% on S; and the lowest mode of the waves that double the cell, at q = (1/2, 1/2, 0), is 57 cm⁻¹, with 86% of its kinetic energy on Cd and 14% on S.", "A separate calculation of its harmonic spectrum, by frozen waves, found no imaginary mode at its own wavevectors."]}, "run_times": {"this_property": ["Drawing of randomly displaced supercells: 1 s on 4 vCPUs (AMD EPYC).", "r²SCAN single point, 70 runs: from 7 s (40 atoms, 9 k-points) to 18 s (40 atoms, 24 k-points) on 16 vCPUs, summing to 12 min.", "r²SCAN single point, 74 runs: from 9 s (24 atoms, 12 k-points) to 26 s (32 atoms, 12 k-points) on 4 vCPUs (AMD EPYC), summing to 21 min.", "r²SCAN DFPT permittivity and Born charges with their ground state (8 atoms, 5×5×5 k-mesh, further k-points of its own for the field's response): 11 s on 16 vCPUs (AMD EPYC).", "phono3py and FourPhonon, phonon Boltzmann transport with three-phonon scattering and randomly sampled four-phonon processes, after a fit of force constants to given forces (8 atoms, 1,210 three-phonon q-points): 4.1 min on 16 vCPUs (Intel Xeon).", "Together these used 5.8 vCPU-hours."]}}